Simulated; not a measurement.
{"formula": "TlNiP3O9", "space_group": "R3", "property": "orbital make-up of the electronic states", "method": {"name": "r²SCAN+U (U = 2.4 eV on Ni), with Löwdin's projections of the states", "program": "our DFT code", "known_error": "In our tests on eleven compounds of Cr to Ni, VASP's U, which acts on other orbitals than our DFT code's, gave the d states 1 to 9 points more of the valence edge, in one made the lowest empty state another band's, and moved the d states' centre up by up to 0.4 eV and the anion's p down by up to 0.6 in the five where those were compared, while another choice of orbitals often changes a share by 10 to 60% of itself."}, "notes": ["Our DFT code projects the states on free atoms' orbitals, made orthogonal by Löwdin's method, and our own script averages over energy, so counts and shares are approximate.", "A shell's centre is the mean energy of the middle 80% of its filled states, over all its element's atoms, and its marks are the means around their 10% and 90% points. Its count includes its share of the bonds, so a formally empty shell has one too.", "Energies are from the valence-band top, and states are counted down to −12 eV, or −17 for Tl 6s. A shell may have gaps between its marks, so its centre is a mean and needn't be a level. Weight in a distant band can pull a mark far out, and the centre too.", "The U lowers the filled states of the shell that it acts on and raises the empty ones, so these figures depend on its size.", "The shares of the highest filled and the lowest empty state are means over any states that are degenerate with them. Those within 0.3 eV can differ, since a flatter band nearby can outweigh that state.", "The rest of the states lies in shells that aren't named, such as most elements' outer s, or in no orbital, as between the atoms. Most metals' empty p shells aren't projected on, so their neighbours' counts and shares take in part of that weight.", "These states are calculated without spin–orbit coupling, which would split Tl 6p.", "The remaining notes are on the crystal's structure and ground state.", "In our tests on oxides of divalent Mn or Ni, the gap in r²SCAN with a U was mostly too narrow, by up to 1.8 eV.", "r²SCAN+U can choose the wrong magnetic order, or give one to a crystal that really has none."], "caution": "Some of these results are doubtful; see the notes after them.", "values": {"filled_shells": {"Tl 6s": {"electrons_per_atom": 2.0, "centre_eV": -1.7, "lower_mark_eV": -4.8, "upper_mark_eV": -0.1}, "Tl 6p": {"electrons_per_atom": 0.4, "centre_eV": -3.53, "lower_mark_eV": -6.4, "upper_mark_eV": -1.1}, "Ni 3d": {"electrons_per_atom": 8.2, "centre_eV": -1.75, "lower_mark_eV": -4.6, "upper_mark_eV": -0.2}, "P 3p": {"electrons_per_atom": 1.1, "centre_eV": -5.94, "lower_mark_eV": -10.3, "upper_mark_eV": -1.9}, "O 2p": {"electrons_per_atom": 5.0, "centre_eV": -3.29, "lower_mark_eV": -7.5, "upper_mark_eV": -0.7}}, "shares_within_0.3_eV_of_the_valence_band_top_percent": {"O 2p": 55, "Ni 3d": 28, "Tl 6s": 13, "P 3p": 1, "the rest": 3}, "shares_within_0.3_eV_of_the_conduction_band_bottom_percent": {"Ni 3d": 84, "O 2p": 6, "P 3p": 3, "Tl 6p": 2, "the rest": 6}, "shares_of_the_highest_filled_state_percent": {"O 2p": 43, "Ni 3d": 28, "Tl 6s": 25, "P 3p": 1, "the rest": 3}, "shares_of_the_lowest_empty_state_percent": {"Ni 3d": 76, "Tl 6p": 7, "O 2p": 4, "P 3p": 3, "the rest": 9}, "other_spins_edge_below_the_valence_band_top_eV": 0.0, "other_spins_edge_above_the_conduction_band_bottom_eV": 0.75, "top_and_bottom_have_opposite_spins": false}, "structure": {"cell": {"a": 10.182, "c": 7.149}, "sites": [["Tl", "3a", 0, 0, 0], ["Ni", "3a", 0, 0, 0.4908], ["P", "9b", 0.1016, 0.7603, 0.3477], ["O", "9b", 0.0434, 0.6891, 0.5516], ["O", "9b", 0.081, 0.8937, 0.3195], ["O", "9b", 0.1898, 0.0791, 0.6564]], "relaxed_in": "r²SCAN+U (U = 2.4 eV on Ni)", "starting_structure": "a calculated one from the Open Quantum Materials Database"}, "ground_state": {"method": "r²SCAN+U", "program": "our DFT code", "energy_above_hull_meV_per_atom": 0, "magnetic_order": "ferromagnetic", "kind_of_order_is_decided_in_this_method": false}, "notes_on_the_results": {"notes": ["What a shell has below the lowest energy that is counted, as in the 2s bands of N, O and F, is left out, so its count can be short. That limit may run through a band here, so the marks and centres of P 3p may depend on it.", "The remaining notes are on the crystal's structure and ground state.", "The magnetic order is undecided, since the lowest states are too close to rank with confidence."]}, "run_times": {"this_property": ["Our DFT code, r²SCAN+U single point with density of states (14 atoms, 5×5×5 k-mesh, 10×10×10 k-mesh for the density of states, spin-polarised): 98 s on 16 vCPUs (Intel Xeon)."]}}